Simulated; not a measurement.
{"formula": "ScZrAs", "space_group": "P4/nmm", "property": "Bader charges", "method": {"name": "r²SCAN, with Bader's analysis of the density", "program": "our DFT code", "known_error": "In our tests on over 100 crystals, our DFT code's and VASP's mean charges of an element differed by 0.01 e in the median, and by about 0.3 e at most, in perchlorates, where our DFT code's match a calculation with all the electrons."}, "notes": ["A Bader charge is not an oxidation state: in a salt it's usually smaller, and in an alloy it also counts how the atoms share the space.", "Our own script averages the atoms' charges, and gives any maximum of the density on a bond between two like atoms of a non-metal or metalloid to those atoms.", "Electrons between the atoms, as in an electride, count as an atom's unless the density has a maximum there."], "values": {"mean_charges_e": {"Sc": 1.46, "Zr": 0.56, "As": -2.01}, "mean_basin_volumes_Å3": {"Sc": 12.8, "Zr": 18.1, "As": 29.8}}, "structure": {"origin_choice": 2, "cell": {"a": 4.009, "c": 7.548}, "sites": [["Sc", "2c", 0.25, 0.25, 0.3574], ["Zr", "2a", 0.75, 0.25, 0], ["As", "2c", 0.25, 0.25, 0.7235]], "relaxed_in": "r²SCAN", "starting_structure": "a calculated one from the Alexandria database"}, "ground_state": {"method": "r²SCAN", "program": "our DFT code", "energy_above_hull_meV_per_atom": 63, "magnetic_order": "none"}, "run_times": {"this_property": ["Our DFT code, r²SCAN single point with Bader charges (6 atoms, 720 k-points): 13 s on 4 vCPUs (AMD EPYC)."]}}